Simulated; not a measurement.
{"formula": "NaCd4P3", "space_group": "R-3m", "property": "a calculation that gave no result", "of": {"calculation": "a search for hops in a learned potential", "settings": {"ion": "P", "by": "interstitial"}}, "method": {"name": "a search for hops in a learned potential, for the crystal as relaxed in r²SCAN", "program": "UPET 0.3.1, and the DFT code"}, "caution": "The crystal's structure or ground state is in some doubt; see the notes after the results.", "structure": {"cell": {"a": 4.346, "c": 33.447}, "sites": [["Na", "3a", 0, 0, 0], ["Cd", "6c", 0, 0, 0.2005], ["Cd", "6c", 0, 0, 0.4018], ["P", "3b", 0, 0, 0.5], ["P", "6c", 0, 0, 0.278]], "relaxed_in": "r²SCAN", "starting_structure": "a calculated one from the Open Quantum Materials Database"}, "ground_state": {"method": "r²SCAN", "program": "dft", "energy_above_hull_meV_per_atom": 0, "magnetic_order": "none"}, "notes_on_the_results": {"notes": ["No barrier is given for interstitial P, since the learned potential PET-MAD lets the extra P bond to another, as a neutral atom would and an ion wouldn't, so it may have missed the ion's own hops. So DFT had no sound path to calculate. The search ran in the learned potential PET-MAD, in a supercell of 128 atoms that repeats every 15.0 Å, with the crystal's lattice held. The interstitial and its saddles were then relaxed again in a cell of 256 atoms (17.4 Å), whose energies are given. The potential has no notion of charge. In PET-MAD the perfect supercell is slightly unstable: relaxed from small random shifts, its atoms end up to 0.31 Å from their sites, and its energy falls by 1.2 meV per atom, or 0.16 eV in all. The hops are those of the distorted supercell, with one of each kind standing for the rest. The interstitial can rest in several forms. The lowest turned up only along one of the paths, and is a pair of P atoms 2.05 Å apart that share one P1 site. Form A, which is 0.06 eV higher, is a pair of P atoms 2.07 Å apart that share one P1 site. Energies are counted from the interstitial's lowest form. The lowest hops are one in which the interstitial only turns in place, 2 atoms moving by 1.43 and 1.40 Å, with its saddle at 1.11 eV in the smaller cell; one in which 3 atoms move together, by 3.19, 1.08 and 0.99 Å, at 1.20 eV; one in which 3 atoms move, but not in step, by 3.75, 1.08 and 0.99 Å, at 1.35 eV. A saddle that is given only for the smaller cell couldn't be followed into the larger. Of 5 candidate hops, all were followed to a saddle, and 2 of those proved to be several hops in a row. As the potential relaxes them, without DFT, the hops that it followed to a saddle cross the crystal in the ab plane at 1.20 eV. That figure doesn't count as a value. Every barrier, place, length and energy here, but the perfect crystal's, comes from structures that the learned potential relaxed and DFT didn't. In the supercell the potential has 1.21 eV for the saddle that limits its own easiest path, and on the same structures, with no atom moved, a second potential, PET-OMat, has 0.97 eV.", "The remaining notes are on the crystal's structure and ground state.", "In r²SCAN, a gap as narrow as this crystal's is often half the real one, or less."]}, "run_times": {"this_calculation": ["The learned potential PET-MAD, relaxations and nudged elastic bands for an interstitial's hops, then single points of the smaller cell in PET-OMat (129 atoms, at least 5 paths, minima and saddles relaxed again with 257 atoms): 3.8 h on 16 vCPUs (Intel Xeon)."]}}